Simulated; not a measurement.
{"formula": "Sr3Fe2O5", "space_group": "Immm", "property": "lattice thermal conductivity", "of": {"temperature_K": 600}, "method": {"name": "the phonons' Boltzmann equation with three-phonon, four-phonon and isotope scattering but none by spins, and wave-like tunnelling between branches, on forces from r²SCAN+U", "program": "The DFT code, phono3py 4.13 and FourPhonon 1.3, with our own scripts for the force constants", "known_error": "In our test of r²SCAN near 300 K on 7 crystals with such strongly damped phonons, it was typically a factor of 1.4 from the measured value, and mostly too low. None of those was a metal or a magnet, or held hydrogen."}, "notes": ["The crystal is taken as perfectly ordered, and any mixing of its elements on one kind of site, as in a solid solution, would usually lower the conductivity, and greatly if their masses differ widely.", "The conductivity is a mean over directions, for the perfect lattice as it is at 0 K, whether or not that survives to this temperature.", "The force constants were fitted to the forces in 64 randomly displaced supercells, with Born charges found by perturbation theory with PBEsol+U, on the crystal as relaxed in that, with a U of 3.5 eV on Fe.", "The strongest bonds set the cubic forces' share, which says little of a loosely held atom.", "The carriers' medians are weighted by the heat that each mode carries, and that of the free path needn't be the product of the other two. These medians follow whichever modes still carry the heat, so more scattering can raise them.", "Branches are counted from the lowest at each wavevector.", "The phonons' mesh has 1,014 wavevectors, and a listed mode's share of the heat is that of all its equivalent wavevectors together. The modes nearest Γ also stand for the longer waves that the mesh misses, so their shares, and those of the lowest frequencies, depend on the mesh.", "Tunnelling between branches is in the conductivity, and is left out of the shares of the heat and of the medians.", "The grains' walls are taken to scatter every phonon. The values by axis within one grain have the bulk crystal's tunnelling.", "An element's sites are numbered in the order in which the structure lists them.", "The heat capacity and the diffusivity too are the vibrations' alone.", "Wavevectors q are in the reciprocal axes of the conventional cell.", "The remaining notes are on the crystal's structure and ground state.", "In our tests on oxides, the gap in r²SCAN with a U missed measured ones by 0.5 eV on average, and was about as often too wide as too narrow.", "r²SCAN+U can choose the wrong magnetic order, or give one to a crystal that really has none."], "caution": "Some of these results are doubtful; see the notes after them.", "values": {"conductivity_W_per_m_K": 2.9, "conductivity_by_axis_W_per_m_K": {"a": 2.2, "b": 3.5, "c": 2.9}, "isotopically_pure_conductivity_W_per_m_K": 2.9, "conductivity_in_100_nm_grains_W_per_m_K": 2.4, "conductivity_by_axis_within_one_100_nm_grain_W_per_m_K": {"a": 2.0, "b": 2.9, "c": 2.2}, "frequency_below_which_heat_is_carried_in_100_nm_grains_cm-1": {"50%": 94, "90%": 315}, "percent_of_heat_by_the_lowest_three_branches_in_100_nm_grains": 52, "lattice_thermal_diffusivity_mm2_per_s": 1.1, "isochoric_heat_capacity_MJ_per_m3_K": 2.73, "heat_carriers": {"median_free_path_nm": 9.2, "median_speed_km_per_s": 3.2, "median_lifetime_ps": 2.4, "percent_of_heat_capacity_that_carries_half_the_heat": 0.94}, "frequency_below_which_heat_is_carried_cm-1": {"50%": 76, "90%": 261}, "percent_of_heat_by_frequency_cm-1": {"0 to 50": 34, "50 to 100": 29, "100 to 150": 15, "150 to 200": 6, "200 to 250": 4, "250 to 300": 2, "300 to 350": 1, "350 to 400": 2, "400 to 450": 2, "over 450": 3}, "percent_of_heat_by_branch": {"1": 13, "2": 32, "3": 17, "4": 6, "5": 4, "6": 3, "7 to 30": 25}, "modes_that_carry_the_most_heat": [{"branch": 2, "at": "q = (0, 0, 1/3)", "equivalent_wavevectors": 2, "frequency_cm-1": 23, "speed_km_per_s": 4.2, "lifetime_ps": 120, "percent_of_heat": 7.4}, {"branch": 2, "at": "q = (0, 1/13, 0)", "equivalent_wavevectors": 2, "frequency_cm-1": 28, "speed_km_per_s": 4.2, "lifetime_ps": 80, "percent_of_heat": 6.7}, {"branch": 3, "at": "q = (0, 1/13, 1/3)", "equivalent_wavevectors": 4, "frequency_cm-1": 59, "speed_km_per_s": 6.8, "lifetime_ps": 6.4, "percent_of_heat": 2.2}, {"branch": 3, "at": "q = (1/13, 1/13, 1/3)", "equivalent_wavevectors": 8, "frequency_cm-1": 66, "speed_km_per_s": 6.0, "lifetime_ps": 3.5, "percent_of_heat": 1.8}, {"branch": 3, "at": "q = (0, 0, 1/3)", "equivalent_wavevectors": 2, "frequency_cm-1": 34, "speed_km_per_s": 6.4, "lifetime_ps": 12, "percent_of_heat": 1.8}, {"branch": 3, "at": "q = (1/13, 0, 0)", "equivalent_wavevectors": 2, "frequency_cm-1": 39, "speed_km_per_s": 5.2, "lifetime_ps": 11, "percent_of_heat": 1.6}, {"branch": 3, "at": "q = (0, 1/13, 0)", "equivalent_wavevectors": 2, "frequency_cm-1": 42, "speed_km_per_s": 6.3, "lifetime_ps": 8.5, "percent_of_heat": 1.6}, {"branch": 3, "at": "q = (1/13, 0, 1/3)", "equivalent_wavevectors": 4, "frequency_cm-1": 49, "speed_km_per_s": 5.4, "lifetime_ps": 6.2, "percent_of_heat": 1.5}], "heat_capacity_weighted_anharmonic_linewidth_percent_of_frequency": 6.8, "cubic_forces_at_classical_thermal_displacements_percent_of_harmonic": 22, "four_phonon_percent_of_heat_carrying_phonons_scattering": 13, "tunnelling_percent_of_conductivity": 21}, "structure": {"cell": {"a": 3.502, "b": 3.971, "c": 20.945}, "sites": [["Sr", "2a", 0, 0, 0], ["Sr", "4i", 0, 0, 0.1878], ["Fe", "4i", 0, 0, 0.4036], ["O", "2c", 0.5, 0.5, 0], ["O", "4i", 0, 0, 0.3073], ["O", "4j", 0.5, 0, 0.0955]], "relaxed_in": "r²SCAN+U (U = 2.5 eV on Fe)", "starting_structure": "a calculated one from the Materials Project"}, "ground_state": {"method": "r²SCAN+U", "program": "dft", "energy_above_hull_meV_per_atom": 15, "magnetic_order": "antiferromagnetic"}, "notes_on_the_results": {"notes": ["The forces are those of the antiferromagnetic state that was calculated, at 0 K. Its spins or orbitals then have less symmetry than the crystal, so the fit averages the force constants over their domains, and misses the harmonic forces by 0.7%. Heat that the spins carry is left out, and so is their scattering of phonons. That scattering would lower the lattice's part, above all where the spins are disordered. In our test at 300 K, MnF₂, MnO and MnTe, and NiO and Fe₂O₃ with a U, came out at 0.7 to 1.4 times their measured conductivities, but Cr₂O₃ at 3.4 times.", "The conductivity would be 13% higher without four-phonon scattering, and 1% lower in the relaxation-time approximation.", "Our own correction for the longest sound waves, which phono3py's mesh samples poorly, gives 10% of the conductivity.", "Tunnelling isn't calculated again for the mean values without four-phonon scattering, with one isotope of each element and in grains, but is held at 0.60 W/(m K).", "By the fitted force constants, the lowest optical mode at Γ is 82 cm⁻¹, moving the atoms mostly along a, with 59% of its kinetic energy on Sr (59% on Sr2), 23% on Fe and 18% on O (14% on O3); and the lowest mode of the waves that double the cell, at the zone-boundary point q = (0, 0, 1), is 43 cm⁻¹, moving the atoms mostly along a, with 55% of its kinetic energy on Sr (37% on Sr1 and 18% on Sr2), 28% on Fe and 18% on O.", "At 600 K its phonons are strongly damped. Heat then also shifts their frequencies, which is left out, and can change the value by a third or more.", "A separate calculation of its harmonic spectrum, by frozen waves, found no imaginary mode at its own wavevectors.", "The remaining notes are on the crystal's structure and ground state.", "The lowest calculated mixture of competing phases rests on the fitted energy of Fe, with which that metal's compounds are usually off by 0.1 eV for each of its atoms, and seldom by over 0.3. Alloys and other metal-rich compounds of Fe are left out in r²SCAN+U, and one of them might lower the mixture."]}, "run_times": {"this_property": ["Drawing of randomly displaced supercells: 1 s on 4 vCPUs (Intel Xeon).", "r²SCAN+U single point, 68 runs (spin-polarised): from 25 s (60 atoms, 6 k-points) to 4.0 min (100 atoms, 12 k-points) on 16 vCPUs (AMD EPYC), summing to 90 min.", "PBEsol+U single point, 6 runs (20 atoms, spin-polarised): from 6 s (20 k-points, light settings) to 39 s (160 k-points) on 4 vCPUs, summing to 1.8 min.", "PBEsol+U search for the lowest filling of the orbitals, 2 runs (20 atoms, 10 k-points, spin-polarised, light settings): 3 to 5 s each on 4 vCPUs (AMD EPYC 9R45).", "PBEsol+U relaxation, 2 runs (20 atoms, spin-polarised): 13 s (72 k-points, 2 steps) and 63 s (40 k-points, 6 steps) on 4 vCPUs (AMD EPYC).", "PBEsol+U single point with band energies (20 atoms, 162 k-points, bands at 148 k-points, spin-polarised): 27 s on 16 vCPUs (AMD EPYC).", "PBEsol+U single point with band energies, 2 runs (20 atoms, 162 k-points, spin-polarised): 31 s (bands at 15 k-points) and 38 s (bands at 35 k-points) on 4 vCPUs (Intel Xeon 6975P-C).", "PBEsol+U DFPT permittivity and Born charges with their ground state (20 atoms, 108 k-points, 960-point k-mesh for the field's response in a reduced basis, spin-polarised): 11 min on one H100 GPU.", "phono3py and FourPhonon, phonon Boltzmann transport with three-phonon scattering and randomly sampled four-phonon processes, after a fit of force constants to given forces (10 atoms, 1,014 three-phonon q-points): 4.6 min on 16 vCPUs (Intel Xeon).", "Together these used 26 vCPU-hours and 11 min of an H100."]}}